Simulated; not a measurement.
{"formula": "PdAu3Al2", "space_group": "C2/m", "property": "orbital make-up of the electronic states", "method": {"name": "r²SCAN, with Löwdin's projections of the states", "program": "our DFT code", "known_error": "In our tests on 61 crystals, our DFT code and VASP agreed within 0.05 eV on a centre and 1 point on a share nine times in ten, but another choice of orbitals often changes a share by 10 to 60% of itself, and typically moves a centre by 0.1 eV, or by 0.3 for an early metal's d and 0.7 for a metal's p."}, "notes": ["Our DFT code projects the states on free atoms' orbitals, made orthogonal by Löwdin's method, and our own script averages over energy, so counts and shares are approximate.", "A shell's centre is the mean energy of the middle 80% of its filled states, over all its element's atoms, and its marks are the means around their 10% and 90% points. Its count includes its share of the bonds, so a formally empty shell has one too.", "Energies are from the Fermi level, and states are counted down to −12 eV, or −17 for Al 3p. A shell may have gaps between its marks, so its centre is a mean and needn't be a level. Weight in a distant band can pull a mark far out, and the centre too.", "Densities of states are of both spins, and are converged to about 5%, except beside narrow peaks and in dips. Those at the Fermi level are averaged over about 0.1 eV, so beside a steep edge they take in its tail.", "The rest of the states lies in shells that aren't named, such as most elements' outer s, or in no orbital, as between the atoms. Most metals' empty p shells aren't projected on, so their neighbours' counts and shares take in part of that weight.", "These states are calculated without spin–orbit coupling, which would split Au 5d."], "values": {"filled_shells": {"Pd 4d": {"electrons_per_atom": 9.4, "centre_eV": -3.81, "lower_mark_eV": -5.8, "upper_mark_eV": -2.2}, "Au 5d": {"electrons_per_atom": 9.7, "centre_eV": -5.02, "lower_mark_eV": -6.9, "upper_mark_eV": -3.0}, "Al 3p": {"electrons_per_atom": 2.3, "centre_eV": -4.52, "lower_mark_eV": -8.3, "upper_mark_eV": -0.7}}, "states_at_the_fermi_level_per_eV_per_atom": 0.27, "mean_states_per_eV_per_atom_in_ranges_from_the_fermi_level": {"−1.5 to 0 eV": 0.31, "−0.3 to 0 eV": 0.3, "0 to 0.3 eV": 0.28, "0 to 1.5 eV": 0.27}, "shares_at_the_fermi_level_percent": {"Al 3p": 37, "Au 5d": 15, "Pd 4d": 10, "the rest": 38}, "states_at_the_fermi_level_per_eV_per_atom_of_its_element": {"Pd 4d": 0.17, "Au 5d": 0.083, "Al 3p": 0.3}}, "structure": {"cell": {"a": 12.561, "b": 3.901, "c": 8.982, "beta": 118.11}, "sites": [["Pd", "4i", 0.1279, 0, 0.0766], ["Au", "4i", 0.038, 0, 0.3488], ["Au", "4i", 0.2921, 0, 0.6382], ["Au", "4i", 0.3752, 0, 0.3563], ["Al", "4i", 0.2136, 0, 0.8684], ["Al", "4i", 0.4744, 0, 0.1328]], "relaxed_in": "r²SCAN", "starting_structure": "a calculated one from the Alexandria database"}, "ground_state": {"method": "r²SCAN", "program": "our DFT code", "energy_above_hull_meV_per_atom": 77, "magnetic_order": "none"}, "notes_on_the_results": {"notes": ["Within 1.5 eV of the Fermi level the density of states, per eV and atom and averaged over about 0.1 eV, is highest (0.35) at the upper end of that range. Within 1.5 eV of the Fermi level it is lowest (0.22) at +1.00 eV."]}, "run_times": {"this_property": ["Our DFT code, r²SCAN single point with density of states (12 atoms, 10×10×10 k-mesh, 18×18×18 k-mesh for the density of states): 2.2 min on 16 vCPUs (AMD EPYC)."]}}